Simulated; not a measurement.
{"formula": "RbEu3F10", "space_group": "Fm-3m", "property": "refractive index and optical absorption", "method": {"name": "r²SCAN by independent particles, moved to HSE06's gap, without excitons, local fields, phonons or spin–orbit coupling", "program": "dft", "known_error": "We have no test on magnets, and in our tests on 54 other crystals with direct gaps over 1.2 eV, it missed the refractive index measured below the gap by 3% on average."}, "notes": ["Spin–orbit coupling, which is left out, splits a partly filled f shell, and may change the gap and this spectrum markedly.", "The onsets share the error of HSE06's gap. We have no test on trivalent europium, whose empty 4f level may set the gap, and in our tests on three chalcogenides of divalent europium, whose gaps start from 4f levels, HSE06 was 1 to 1.5 eV narrower than the measured gap.", "The remaining notes are on the crystal's structure and ground state.", "r²SCAN puts Eu's filled 4f levels too high, which narrows the gap of a compound of divalent Eu or closes it, and its volume can be 5% too small. It also binds trivalent Eu too weakly, by about 0.6 eV for each Eu atom beyond its usual error, in our test against measurement.", "Beside the open 4f shell of trivalent Ce, Eu or Yb, the gap in r²SCAN usually opens at the 4f levels, and was 4 to 8 times too narrow in our tests on five oxides.", "r²SCAN can choose the wrong magnetic order, or give one to a crystal that really has none."], "caution": "Some of these results are doubtful; see the notes after them.", "values": {"refractive_index_at_long_wavelengths": 1.51, "electronic_permittivity": 2.28, "refractive_index_at_589_nm": 1.52, "abbe_number": 87, "onset_of_direct_absorption_at_1_per_μm_eV": 5.12, "onset_above_band_gap_eV": 0.0, "onset_of_direct_absorption_at_10_per_μm_eV": 5.14, "direct_absorption_at_589_nm_per_μm": 0, "efficiency_of_an_ideal_solar_cell_0.5_μm_thick_by_direct_absorption_percent": 0.0}, "structure": {"cell": {"a": 11.85}, "sites": [["Rb", "8c", 0.25, 0.25, 0.25], ["Eu", "24e", 0.2601, 0, 0], ["F", "32f", 0.3886, 0.3886, 0.3886], ["F", "48h", 0, 0.1652, 0.1652]], "relaxed_in": "r²SCAN", "starting_structure": "a measured one from the Crystallography Open Database"}, "ground_state": {"method": "r²SCAN", "program": "dft", "energy_above_hull_meV_per_atom": 0, "magnetic_order": "ferromagnetic", "kind_of_order_is_decided_in_this_method": false}, "notes_on_the_results": {"notes": ["Every transition is moved up by 4.21 eV, which makes the least direct gap 5.12 eV, as in HSE06. That is also its band gap.", "The transition across r²SCAN's least direct gap, at Γ, is forbidden or nearly so: its Kane energy 2|p|²/m is under 0.01 eV. No transition at that point up to 3.0 eV higher has a mean Kane energy of 1 eV. But absorption is strong just above that gap, so the transition across the least direct gap doesn't describe the edge.", "Up to 12 eV, the mean ε₂, smoothed, has 5 peaks, of which the lowest in energy and the most prominent are 0.57 at 5.2 eV, 0.47 at 6.0 eV, 0.38 at 7.3 eV and 1.0 at 11.7 eV.", "The shift exceeds the gap that it corrects, so the strength of the absorption near the edge is uncertain. Where that absorption is strong, the index is uncertain too, even at long wavelengths. In a magnet one shift for all transitions is crude, and those within an ion's own shell, which colour many such crystals, are missing. r²SCAN misplaces the f levels of Eu, so the transitions from or to them are unreliable.", "The remaining notes are on the crystal's structure and ground state.", "Its Eu has a moment of about 6 μB, which marks it as trivalent, or nearly so. The real trivalent ion has no moment in its ground state, since its orbital moment, which is left out here, cancels its spin. r²SCAN also puts its one empty majority-spin 4f level at or just above the Fermi level, which closes any real gap or makes it far too narrow.", "The magnetic order is undecided, since the lowest states are too close to rank with confidence."]}, "run_times": {"this_property": ["HSE06 single point with band energies (28 atoms, 16 k-points, bands at 3 k-points, spin-polarised): 90 s on 16 vCPUs (AMD EPYC).", "r²SCAN single point with independent-particle optics, 2 runs (28 atoms, 128 k-points, spin-polarised): 54 s (1 k-point for the optics, 109 empty bands) and 7.5 min (160 empty bands) on 16 vCPUs (AMD EPYC).", "Together these used 2.6 vCPU-hours."]}}